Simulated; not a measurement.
{"material": "P3₁21 BiPO₄(0001) on I4/mmm XeF₂(110)", "family": "junctions of semiconductors and insulators", "design": {"substrate": "XeF2", "film": "BiPO4", "fit": 1}, "method": "One abrupt interface between two stoichiometric slabs in vacuum, at 0 K, with the film strained to the substrate. Indices are on the axes of each space group's standard setting. Each crystal was relaxed beforehand in r²SCAN+rVV10 in VASP. The learned potential PET-MAD ranked its faces and endings, and with D3 chose the arrangement, and but for magnetic metals and some other magnets set the film's thinning and inner displacements and each slab's far face, which DFT holds as they are. r²SCAN+rVV10 in our DFT code (PAW, 480 eV, dipole correction) relaxed up to 6 Å on each side of the interface, and the same atoms of each slab alone, for up to three pairs of endings. The values are those of the pair with the highest work of separation less the cost of its two cuts, which is the potential's less what the bare slabs gain in DFT. Band edges are those of the unstrained bulk crystals in HSE06, plus any spin–orbit shift, lined up by the atoms' potentials in each slab's middle, and followed to the interface along any field there. The spin–orbit shifts of BiPO₄ are HSE06's own, on that build. They're how far the whole zone's edges move, against the mean potential, when the coupling is turned on. The spin–orbit shifts of XeF₂ are from r²SCAN in VASP.", "check_against_measurements": {"summary": "The valence offsets were compared with published measurements on 103 pairs, whatever face was measured, and the conduction offsets on 40, many of them derived from measured gaps. They were 0.91 and 0.93 eV off (root mean square). Half of the valence offsets were within 0.38 eV, but 19 missed by over 1 eV, and the worst by 3.9 eV. Sorted afterwards, those with a face that is said to be made neutral by a partly filled plane, or with a warning of a field, did no better than predicting no change, and those with a gap of over 6 eV were about 1.2 eV off. The work and the dipole are unchecked. About a fifth of the library was added after this comparison: most of its magnets, ordered alloys and semimetals, every crystal of over 24 atoms, and those with Pr, Nd or a noble gas.", "properties": {"valence offset": {"bar": "missed, with a mean error in a change of 0.92 eV, against a bar of 0.35 and 1.76 for predicting no change", "least_change_taken_as_resolved": "0.95 eV"}, "conduction offset": {"bar": "missed, with a mean error in a change of 0.70 eV, against a bar of 0.35 and 1.42 for predicting no change", "least_change_taken_as_resolved": "0.95 eV"}}}, "known_limit": "Our DFT code often warns that a k-mesh, which is shifted off Γ, lacks the crystal's symmetry. For 107 bulk crystals with that warning, the HSE06 gaps were within 0.1 eV of VASP's. Its effect on the slabs is untested.", "warnings": ["Nothing tests how far the two crystals would react in time, or whether this interface could be grown. Other faces, endings or oxygen contents can give very different values."], "caution": "Some of these results are doubtful; see the notes after them.", "substrate": {"formula": "XeF2", "space_group": "I4/mmm", "lattice_lengths_A": [4.113, 4.113, 7.028], "face": "(110)", "cells_in_the_ending": 1, "outer_planes_before_relaxing": "XeF₂, XeF₂ at 2.9 Å", "on_the_relaxed_bare_face": "each element's outermost atom lies at a depth of 0.0 Å for F and 0.0 Å for Xe", "hse06_gap_eV": 3.88, "r2scan_rvv10_gap_without_spin_orbit_coupling_eV": 2.94, "spin_orbit_coupling_included": true, "bare_ionisation_energy_eV": 7.85, "bare_electron_affinity_eV": 3.97}, "film": {"formula": "BiPO4", "space_group": "P3_121", "lattice_lengths_A": [6.953, 6.953, 6.444], "face": "(0001)", "cells_in_the_ending": 2, "outer_planes_before_relaxing": "BiO₄, P₂ at 1.1 Å, Bi₂O₆ at 2.1 Å, O₂ at 2.4 Å", "on_the_relaxed_bare_face": "each element's outermost atom lies at a depth of 0.0 Å for O, 0.2 Å for Bi and 0.8 Å for P", "note": "The lattice lengths are the unstrained crystal's, and the bare levels the strained film's.", "hse06_gap_eV": 4.91, "r2scan_rvv10_gap_without_spin_orbit_coupling_eV": 4.89, "spin_orbit_coupling_included": true, "bare_ionisation_energy_eV": 8.61, "bare_electron_affinity_eV": 3.7}, "fit": "2 cells of BiPO₄(0001) on 4 of XeF₂(110), with [1-210] along [001], in 81.8 Å² and 192 atoms; the film is strained by +1.1% and −3.4% in the plane and +0.7% along its normal", "values": {"valence_offset_eV": 0.9, "conduction_offset_eV": 1.94, "work_of_separation_J_per_m2": 0.34, "shortest_distance_across_A": 2.52, "interface_dipole_eV": 1.66, "alignment": "staggered (type II), with the lower conduction edge in XeF₂ and the higher valence edge in BiPO₄"}, "standard_errors": {}, "definitions": {"valence_offset_eV": "The film's valence edge less the substrate's.", "conduction_offset_eV": "The film's conduction edge less the substrate's.", "work_of_separation_J_per_m2": "The energy to part the interface into two relaxed slabs, with the film still strained.", "shortest_distance_across_A": "The shortest distance between an atom of the substrate and one of the film.", "interface_dipole_eV": "How far joining raises the film's levels against the substrate's, from where a common vacuum level puts them."}, "search": ["the learned potential PET-MAD, with D3's dispersion, relaxed 32 placings, and has a work of separation of 0.41 J/m² for this one", "XeF₂ ends, before relaxing and in one cell of its face, in XeF₂, XeF₂ at 2.9 Å", "BiPO₄(0001) is made neutral by a partly filled outer plane, and ends, before relaxing and in 2 cells of its face, in BiO₄, P₂ at 1.1 Å, Bi₂O₆ at 2.1 Å, O₂ at 2.4 Å", "BiPO₄ is chiral, and the search may have laid it in either hand"], "other_endings": [], "bonding": "shortest distance across 2.52 Å (Bi–F, the film's atom first); contacts within 1.17 times their covalent radii and 0.7 Å of both atoms' shortest: none", "structure": {"cell_A": [[-5.414, 4.481, 0.0], [-7.416, -8.962, 0.0], [0.0, 0.0, 53.76]], "symbols": "Xe F F Xe F F Xe F F Xe F F Xe F F Xe F F Xe F F Xe F F Xe F F Xe F F Xe F F Xe F F Xe F F Xe F F Xe F F Xe F F Xe F F Xe F F Xe F F Xe F F Xe F F Xe F F Xe F F Xe F F Xe F F Xe F F Xe F F Xe F F Bi O O O O P P O O O O Bi Bi O O O O P P O O O O Bi Bi O O O O P P O O O O Bi Bi O O O O P P O O O O Bi Bi O O O O P P O O O O Bi Bi O O O O P P O O O O Bi Bi O O O O P P O O O O Bi Bi O O O O P P O O O O Bi Bi O O O O P P O O O O Bi", "substrate_atoms": 84, "positions_from_the_learned_potential_A": [[-3.71, -4.48, 7.13], [-5.27, -3.19, 7.12], [-7.57, -1.29, 7.09], [-6.42, -2.24, 10.14], [-7.98, -0.95, 10.12], [-4.85, -3.53, 10.12], [-3.71, -4.48, 13.11], [-5.27, -3.19, 13.11], [-7.56, -1.29, 13.11], [-6.42, -2.24, 16.02], [-7.97, -0.95, 16.02], [-4.86, -3.53, 16.02], [-3.71, -4.48, 18.92], [-5.27, -3.19, 18.92], [-7.56, -1.29, 18.92], [-6.43, -2.18, 21.86], [-7.99, -0.88, 21.99], [-4.85, -3.45, 21.81], [-7.95, -4.36, 25.41], [-4.91, -5.22, 24.95], [-6.77, -0.02, 26.88], [-4.57, 0.0, 7.13], [-6.13, 1.3, 7.12], [-3.0, -1.29, 7.09], [-1.86, -2.24, 10.14], [-3.42, -0.95, 10.12], [-5.71, 0.95, 10.12], [-4.56, 0.0, 13.11], [-6.12, 1.29, 13.11], [-3.0, -1.29, 13.11], [-1.85, -2.24, 16.02], [-3.41, -0.95, 16.02], [-5.71, 0.95, 16.02], [-4.56, 0.0, 18.92], [-6.12, 1.29, 18.92], [-3.0, -1.29, 18.92], [-1.89, -2.21, 22.03], [-3.41, -0.89, 21.84], [-5.75, 0.98, 22.33], [-8.6, -0.36, 25.93], [-4.53, 1.46, 26.29], [-4.26, -2.1, 24.18], [-0.0, 0.0, 7.13], [-1.57, 1.3, 7.12], [-3.86, 3.19, 7.09], [-2.71, 2.24, 10.14], [-4.28, 3.54, 10.12], [-1.15, 0.95, 10.12], [-0.0, 0.0, 13.11], [-1.56, 1.29, 13.11], [-3.86, 3.19, 13.11], [-10.12, -6.72, 16.02], [-4.27, 3.53, 16.02], [-1.15, 0.95, 16.02], [-0.0, 0.0, 18.92], [-8.97, -7.67, 18.92], [-11.27, -5.77, 18.92], [-10.02, -6.74, 21.96], [-11.6, -5.45, 22.04], [-8.44, -8.04, 22.03], [-4.39, -0.36, 25.14], [-8.75, -7.74, 25.07], [-10.8, -5.56, 24.85], [-8.27, -4.48, 7.13], [-9.84, -3.19, 7.12], [-6.71, -5.77, 7.09], [-5.57, -6.72, 10.14], [-7.13, -5.43, 10.12], [-9.42, -3.53, 10.12], [-8.27, -4.48, 13.11], [-9.83, -3.19, 13.11], [-6.71, -5.77, 13.11], [-5.56, -6.72, 16.02], [-7.12, -5.43, 16.02], [-9.42, -3.53, 16.02], [-8.27, -4.48, 18.92], [-9.83, -3.19, 18.92], [-6.71, -5.77, 18.92], [-10.91, -2.22, 21.99], [-7.05, -5.43, 22.38], [-9.42, -3.53, 21.63], [-12.48, -4.46, 24.95], [-8.55, -2.96, 24.15], [-7.51, -5.9, 26.83], [-8.72, -0.48, 46.24], [-7.12, 0.9, 46.51], [-7.4, -5.73, 46.67], [-4.76, 1.81, 46.48], [-5.35, -4.32, 46.08], [-5.9, 1.43, 45.63], [-6.59, -5.18, 45.57], [-6.5, 2.6, 44.75], [-7.41, -4.18, 44.63], [-5.55, 0.35, 44.53], [-6.03, -6.19, 44.5], [-3.1, -1.27, 44.42], [-9.53, -3.84, 44.5], [-3.3, -3.76, 44.32], [-9.96, -5.92, 44.38], [-2.18, 0.61, 44.26], [-8.5, -1.65, 44.3], [-8.59, -0.45, 43.31], [-2.29, 1.88, 43.43], [-7.39, -0.37, 42.4], [-8.45, -6.9, 42.57], [-3.43, 1.79, 42.38], [-4.38, -4.98, 42.37], [-5.71, 1.16, 42.42], [-6.71, -5.55, 42.4], [-2.47, -1.76, 42.36], [-8.97, -3.93, 42.4], [-4.65, -0.76, 42.1], [-11.19, -3.0, 41.98], [-3.51, -1.36, 41.27], [-9.98, -3.58, 41.26], [-3.95, -2.56, 40.43], [-10.37, -4.8, 40.43], [-2.89, -0.4, 40.24], [-9.3, -2.64, 40.24], [-8.85, -0.24, 40.18], [-2.44, 2.0, 40.18], [-6.6, 0.7, 40.13], [-7.6, -6.02, 40.13], [-4.64, 2.1, 39.92], [-5.64, -4.63, 39.92], [-5.74, 1.43, 39.08], [-6.74, -5.29, 39.08], [-6.54, 2.46, 38.27], [-7.54, -4.26, 38.27], [-5.14, 0.46, 38.04], [-6.15, -6.26, 38.04], [-3.23, -1.34, 38.03], [-9.64, -3.59, 38.03], [-3.46, -3.77, 37.96], [-9.87, -6.01, 37.96], [-2.14, 0.57, 37.81], [-8.56, -1.67, 37.81], [-8.65, -0.41, 36.94], [-2.23, 1.83, 36.94], [-7.38, -0.26, 36.09], [-8.38, -6.98, 36.09], [-3.37, 1.79, 35.9], [-4.37, -4.93, 35.9], [-5.72, 1.17, 35.86], [-6.72, -5.55, 35.86], [-2.42, -1.76, 35.84], [-8.84, -4.0, 35.84], [-4.65, -0.77, 35.59], [-11.07, -3.01, 35.59], [-3.48, -1.37, 34.79], [-9.89, -3.61, 34.79], [-3.95, -2.56, 33.94], [-10.37, -4.8, 33.94], [-2.89, -0.4, 33.75], [-9.3, -2.64, 33.75], [-8.85, -0.24, 33.69], [-2.44, 2.0, 33.69], [-6.6, 0.7, 33.64], [-7.6, -6.02, 33.64], [-4.64, 2.1, 33.43], [-5.64, -4.63, 33.43], [-5.82, 1.55, 32.6], [-6.77, -5.25, 32.59], [-6.61, 2.72, 32.04], [-7.55, -4.18, 31.83], [-5.36, 0.67, 31.41], [-6.22, -6.25, 31.53], [-3.26, -1.38, 31.48], [-9.65, -3.59, 31.53], [-3.2, -3.73, 31.53], [-9.87, -6.0, 31.45], [-2.26, 0.6, 31.13], [-8.71, -1.61, 31.43], [-8.68, -0.39, 30.49], [-2.4, 1.89, 30.36], [-7.46, -0.47, 29.59], [-8.65, -6.85, 29.35], [-3.62, 1.98, 29.39], [-4.53, -4.71, 29.65], [-5.86, 0.92, 29.23], [-6.42, -5.77, 29.31], [-2.34, -1.91, 29.48], [-8.99, -3.83, 29.27], [-4.45, -0.8, 29.18], [-11.41, -3.43, 29.59], [-3.24, -1.32, 28.33], [-10.3, -3.61, 28.48], [-3.61, -2.32, 27.3], [-10.58, -4.78, 27.52], [-2.44, -0.13, 27.71], [-10.41, -2.28, 27.72], [-2.44, 2.02, 27.41]], "relaxed_positions_A": [[-3.71, -4.48, 7.13], [-5.27, -3.19, 7.12], [-7.57, -1.29, 7.09], [-6.42, -2.24, 10.14], [-7.98, -0.95, 10.12], [-4.85, -3.53, 10.12], [-3.71, -4.48, 13.11], [-5.27, -3.19, 13.11], [-7.56, -1.29, 13.11], [-6.42, -2.24, 16.02], [-7.97, -0.95, 16.02], [-4.86, -3.53, 16.02], [-3.71, -4.48, 18.92], [-5.27, -3.19, 18.92], [-7.56, -1.29, 18.92], [-6.33, -2.21, 21.73], [-7.88, -0.93, 21.79], [-4.77, -3.48, 21.7], [-7.76, -4.23, 25.45], [-4.75, -5.6, 25.1], [-6.92, 0.48, 26.96], [-4.57, 0.0, 7.13], [-6.13, 1.3, 7.12], [-3.0, -1.29, 7.09], [-1.86, -2.24, 10.14], [-3.42, -0.95, 10.12], [-5.71, 0.95, 10.12], [-4.56, 0.0, 13.11], [-6.12, 1.29, 13.11], [-3.0, -1.29, 13.11], [-1.85, -2.24, 16.02], [-3.41, -0.95, 16.02], [-5.71, 0.95, 16.02], [-4.56, 0.0, 18.92], [-6.12, 1.29, 18.92], [-3.0, -1.29, 18.92], [-1.82, -2.23, 21.96], [-3.33, -0.9, 21.91], [-5.68, 0.97, 22.04], [-8.62, -0.32, 26.1], [-4.52, 1.54, 26.02], [-4.53, -2.16, 24.28], [-0.0, 0.0, 7.13], [-1.57, 1.3, 7.12], [-3.86, 3.19, 7.09], [-2.71, 2.24, 10.14], [-4.28, 3.54, 10.12], [-1.15, 0.95, 10.12], [0.0, 0.0, 13.11], [-1.56, 1.29, 13.11], [-3.86, 3.19, 13.11], [-10.12, -6.72, 16.02], [-4.27, 3.53, 16.02], [-1.15, 0.95, 16.02], [0.0, 0.0, 18.92], [-8.97, -7.67, 18.92], [-11.27, -5.77, 18.92], [-10.04, -6.69, 21.96], [-11.6, -5.42, 21.95], [-8.47, -7.97, 21.98], [-4.53, -0.36, 25.1], [-8.83, -7.83, 25.04], [-10.71, -5.28, 24.72], [-8.27, -4.48, 7.13], [-9.84, -3.19, 7.12], [-6.71, -5.77, 7.09], [-5.57, -6.72, 10.14], [-7.13, -5.43, 10.12], [-9.42, -3.53, 10.12], [-8.27, -4.48, 13.11], [-9.83, -3.19, 13.11], [-6.71, -5.77, 13.11], [-5.56, -6.72, 16.02], [-7.12, -5.43, 16.02], [-9.42, -3.53, 16.02], [-8.27, -4.48, 18.92], [-9.83, -3.19, 18.92], [-6.71, -5.77, 18.92], [-10.81, -2.2, 21.98], [-6.94, -5.4, 22.24], [-9.32, -3.52, 21.76], [-12.46, -4.33, 24.94], [-7.96, -2.72, 24.2], [-7.6, -5.82, 26.78], [-8.79, -0.5, 46.24], [-7.19, 0.88, 46.51], [-7.47, -5.75, 46.67], [-4.83, 1.79, 46.48], [-5.42, -4.34, 46.08], [-5.96, 1.41, 45.63], [-6.65, -5.2, 45.57], [-6.57, 2.58, 44.75], [-7.48, -4.2, 44.63], [-5.61, 0.33, 44.53], [-6.1, -6.21, 44.5], [-3.17, -1.3, 44.42], [-9.6, -3.86, 44.5], [-3.37, -3.78, 44.32], [-10.03, -5.94, 44.38], [-2.25, 0.59, 44.26], [-8.57, -1.67, 44.3], [-8.66, -0.47, 43.31], [-2.36, 1.86, 43.43], [-7.46, -0.39, 42.39], [-8.52, -6.92, 42.56], [-3.49, 1.77, 42.38], [-4.45, -5.0, 42.37], [-5.78, 1.14, 42.42], [-6.78, -5.57, 42.4], [-2.53, -1.78, 42.36], [-9.03, -3.95, 42.4], [-4.72, -0.78, 42.1], [-11.26, -3.02, 41.98], [-3.58, -1.38, 41.26], [-10.05, -3.6, 41.26], [-4.02, -2.58, 40.43], [-10.44, -4.82, 40.43], [-2.96, -0.42, 40.24], [-9.37, -2.66, 40.24], [-8.92, -0.26, 40.17], [-2.51, 1.98, 40.17], [-6.67, 0.68, 40.13], [-7.67, -6.04, 40.13], [-4.71, 2.08, 39.91], [-5.71, -4.65, 39.91], [-5.81, 1.41, 39.08], [-6.81, -5.31, 39.08], [-6.61, 2.44, 38.27], [-7.61, -4.28, 38.27], [-5.21, 0.44, 38.04], [-6.21, -6.28, 38.04], [-3.3, -1.37, 38.03], [-9.71, -3.61, 38.03], [-3.53, -3.79, 37.96], [-9.94, -6.03, 37.96], [-2.21, 0.55, 37.81], [-8.63, -1.69, 37.81], [-8.71, -0.43, 36.93], [-2.3, 1.81, 36.93], [-7.45, -0.28, 36.09], [-8.45, -7.0, 36.09], [-3.44, 1.77, 35.9], [-4.44, -4.95, 35.9], [-5.79, 1.15, 35.85], [-6.79, -5.57, 35.85], [-2.49, -1.78, 35.84], [-8.91, -4.02, 35.84], [-4.72, -0.79, 35.58], [-11.14, -3.03, 35.58], [-3.55, -1.39, 34.79], [-9.96, -3.63, 34.79], [-4.02, -2.58, 33.94], [-10.44, -4.82, 33.94], [-2.96, -0.42, 33.75], [-9.37, -2.66, 33.75], [-8.92, -0.26, 33.69], [-2.51, 1.98, 33.69], [-6.67, 0.68, 33.64], [-7.67, -6.04, 33.64], [-4.71, 2.08, 33.43], [-5.71, -4.65, 33.43], [-5.88, 1.51, 32.61], [-6.81, -5.3, 32.59], [-6.67, 2.64, 31.95], [-7.58, -4.26, 31.77], [-5.38, 0.59, 31.45], [-6.25, -6.3, 31.55], [-3.36, -1.41, 31.52], [-9.69, -3.63, 31.54], [-3.24, -3.76, 31.52], [-9.87, -6.05, 31.44], [-2.33, 0.52, 31.1], [-8.71, -1.67, 31.38], [-8.73, -0.42, 30.48], [-2.43, 1.84, 30.36], [-7.51, -0.45, 29.56], [-8.67, -6.94, 29.34], [-3.64, 1.98, 29.38], [-4.59, -4.75, 29.67], [-5.96, 0.99, 29.35], [-6.46, -5.82, 29.36], [-2.56, -1.95, 29.44], [-9.02, -3.89, 29.26], [-4.67, -0.77, 29.18], [-11.44, -3.5, 29.57], [-3.49, -1.35, 28.32], [-10.32, -3.65, 28.46], [-3.94, -2.33, 27.31], [-10.6, -4.81, 27.5], [-2.73, -0.18, 27.64], [-10.42, -2.31, 27.73], [-2.48, 2.01, 27.43]], "largest_force_eV_per_A": 0.071}, "notes_on_the_results": {"warnings": ["BiPO₄'s bare levels, and so the dipole, are those of its partly filled plane, and may be far from a real surface's. So may the line-up, where the crystals hardly bond.", "The joined cell has rearranged, moving an atom of F in XeF₂ by 2.9 Å and an atom of O in BiPO₄ by 1.2 Å, and another search could end elsewhere.", "Alone, the slab of BiPO₄ has rearranged, moving an atom of O by 1.8 Å. Its bare levels are that slab's, and the work is measured against it.", "XeF₂ relaxed to a volume 9% under that of the measured structure from which it started.", "The comparison with measurements had no search of the whole zone, and took every spin–orbit shift from r²SCAN, so it doesn't test how the edges of BiPO₄ are found here."]}, "run_times": ["structure search with the learned potential PET-MAD and D3 (192 atoms): 954 s on 16 vCPUs (AMD EPYC).", "r²SCAN+rVV10 potentials and edges of a bulk crystal in our DFT code, 2 runs (3 to 18 atoms): 5 to 7 s each on 16 vCPUs (AMD EPYC).", "HSE06 band edges of a bulk crystal in our DFT code, 2 runs (3 to 18 atoms): 7 to 23 s each on 16 vCPUs (AMD EPYC).", "r²SCAN+rVV10 relaxation of a slab in our DFT code, 3 runs (84 to 192 atoms): 131 to 1,888 s each on 16 vCPUs (Intel Xeon).", "r²SCAN+rVV10 single point of a slab in our DFT code, 3 runs (84 to 192 atoms): 48 to 405 s each on 16 vCPUs (Intel Xeon).", "HSE06 band edges of XeF₂, at listed points and over the zone, in our DFT code (3 atoms): 11 s on 16 vCPUs (AMD EPYC).", "HSE06 band edges of BiPO₄, at listed points and over the zone, in our DFT code (18 atoms): 28 s on 16 vCPUs (AMD EPYC).", "HSE06 band edges of BiPO₄ over the zone, without and with spin–orbit coupling, each started from r²SCAN, in our DFT code (18 atoms): 442 s on 16 vCPUs (Intel Xeon)."]}